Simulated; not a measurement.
{"series": "Guests at the coincidence interface of Ir(111) with hcp Co(0001)", "what_changes": "the guest", "about": "These values are gathered from the members' own records, and the series may have further members that aren't given here. A pair of members is compared in the methods that have both. The methods disagree on it if two put it in opposite orders, each by more than any stated margin, and it's otherwise too close to tell if one is within that margin. Signs are counted likewise. A percentage is null where the mean size is within the margin. Agreement between methods doesn't show that they're right.", "quantities": [{"quantity": "segregation energy, in eV: the guest's lowest form at the interface less its lowest in the bulk, so negative where it's bound", "methods_and_checks": ["In our tests on 6 cases at interfaces, twice the area moved the lowest segregation energy by 0.04 eV on average (8% of the mean size, and at most 0.11 eV), and the change in the work of separation by 0.07 eV on average (8% of the mean size, and at most 0.18 eV). Harder searches on other potentials found a form over 0.05 eV lower, in the bulk or at the interface, in none of 20 random cases, and on the faces in 4 of 20. None of those tests had a compound wire or SiO2. Too few measurements could be compared to pass or fail our segregation energies at interfaces. Against the only one, a loosely measured enthalpy at Al's interface with Al₂O₃, r²SCAN bound the guest too weakly, by 57% of the measured size."], "members": [{"member": "H"}, {"member": "B"}, {"member": "C"}, {"member": "N"}, {"member": "O"}, {"member": "F"}, {"member": "Si"}, {"member": "S"}, {"member": "Cl"}, {"member": "Th"}]}, {"quantity": "change in the ideal work of separation, in eV for each guest, when the interface is parted into two free faces, with the guest on the face of the wire", "methods_and_checks": ["In our tests on 6 cases at interfaces, twice the area moved the lowest segregation energy by 0.04 eV on average (8% of the mean size, and at most 0.11 eV), and the change in the work of separation by 0.07 eV on average (8% of the mean size, and at most 0.18 eV). Harder searches on other potentials found a form over 0.05 eV lower, in the bulk or at the interface, in none of 20 random cases, and on the faces in 4 of 20. None of those tests had a compound wire or SiO2. This sort missed its lab check, of the sign of a guest's effect on adhesion. With the guest in the lowest form that counted on either face, r²SCAN (in some cases r²SCAN+rVV10) had the right sign in 12 of 13 cases where it lowers a measured adhesion, and in 6 of 11 where it raises one (3 of 11 before we found values on oxides' faces unsound, and stopped counting them). With the guest kept on the wire's face those were 9 of 13 and 9 of 11. Most of the measurements are loose, and a bare face can be far more reactive than a real one."], "members": [{"member": "H"}, {"member": "B"}, {"member": "C"}, {"member": "N"}, {"member": "O"}, {"member": "F"}, {"member": "Si"}, {"member": "S"}, {"member": "Cl"}, {"member": "Th"}]}, {"quantity": "change in the ideal work of separation, in eV for each guest, when the interface is parted into two free faces, with the guest on the face of the other material", "methods_and_checks": ["In our tests on 6 cases at interfaces, twice the area moved the lowest segregation energy by 0.04 eV on average (8% of the mean size, and at most 0.11 eV), and the change in the work of separation by 0.07 eV on average (8% of the mean size, and at most 0.18 eV). Harder searches on other potentials found a form over 0.05 eV lower, in the bulk or at the interface, in none of 20 random cases, and on the faces in 4 of 20. None of those tests had a compound wire or SiO2. This sort missed its lab check, of the sign of a guest's effect on adhesion. With the guest in the lowest form that counted on either face, r²SCAN (in some cases r²SCAN+rVV10) had the right sign in 12 of 13 cases where it lowers a measured adhesion, and in 6 of 11 where it raises one (3 of 11 before we found values on oxides' faces unsound, and stopped counting them). With the guest kept on the wire's face those were 9 of 13 and 9 of 11. Most of the measurements are loose, and a bare face can be far more reactive than a real one."], "members": [{"member": "H"}, {"member": "B"}, {"member": "C"}, {"member": "N"}, {"member": "O"}, {"member": "F"}, {"member": "Si"}, {"member": "S"}, {"member": "Cl"}, {"member": "Th"}]}]}